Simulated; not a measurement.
{"formula": "C17H13ClN2O", "space_group": "P-1", "property": "refractive index and optical absorption", "method": {"name": "r²SCAN+rVV10 by independent particles, moved to HSE06's gap, without excitons, local fields, phonons or spin–orbit coupling", "program": "dft", "known_error": "In our tests on three crystals of molecules or rare-gas atoms the refractive index was 6 to 9% too high, partly because their relaxed cells are denser than the measured ones."}, "notes": ["Local fields, which are strong in a molecule or a molecular ion, would lower the index most along its bonds, and can halve the birefringence, though they hardly changed a carbonate's.", "The onsets rest on HSE06's gap, which is too narrow in such crystals, and leave out excitons, which lower a real edge and so take back much of that error, or reverse it. In our two tests, that gap lay 0.3 and 0.4 eV above the measured edge of absorption.", "Coordinates of k are in the reciprocal axes of the conventional cell.", "The remaining notes are on the crystal's structure and ground state.", "In a crystal of molecules, the gap in r²SCAN+rVV10 was typically 35 to 45% narrower than by G₀W₀ in our tests."], "structure": {"cell": {"a": 7.511, "b": 8.641, "c": 11.752, "alpha": 103.24, "beta": 93.16, "gamma": 106.31}, "sites": [["C", "2i", 0.0097, 0.1429, 0.1606], ["C", "2i", 0.017, 0.0075, 0.2096], ["C", "2i", 0.119, 0.0506, 0.7192], ["C", "2i", 0.0985, 0.3432, 0.5239], ["C", "2i", 0.1038, 0.436, 0.638], ["C", "2i", 0.142, 0.7898, 0.8187], ["C", "2i", 0.1497, 0.2018, 0.0919], ["C", "2i", 0.1616, 0.9341, 0.1852], ["C", "2i", 0.2605, 0.9803, 0.6991], ["C", "2i", 0.2513, 0.2922, 0.4887], ["C", "2i", 0.2732, 0.8508, 0.7498], ["C", "2i", 0.2645, 0.4804, 0.7187], ["C", "2i", 0.2673, 0.564, 0.8432], ["C", "2i", 0.2876, 0.127, 0.0696], ["C", "2i", 0.293, 0.9915, 0.1158], ["C", "2i", 0.4104, 0.3387, 0.5698], ["C", "2i", 0.4208, 0.4343, 0.6834], ["H", "2i", 0.018, 0.5291, 0.3346], ["H", "2i", -0.0264, 0.3075, 0.4613], ["H", "2i", 0.1094, 0.1514, 0.6813], ["H", "2i", 0.1488, 0.3067, 0.0562], ["H", "2i", 0.1497, 0.6948, 0.9631], ["H", "2i", 0.1663, 0.8309, 0.2224], ["H", "2i", 0.2469, 0.2177, 0.4003], ["H", "2i", 0.3663, 0.0257, 0.6455], ["H", "2i", 0.3902, 0.8016, 0.7367], ["H", "2i", 0.3922, 0.1724, 0.0153], ["H", "2i", 0.4021, 0.9331, 0.0974], ["H", "2i", 0.4603, 0.5782, 0.0767], ["H", "2i", 0.4519, 0.5281, 0.256], ["O", "2i", 0.3613, 0.6089, 0.0356], ["N", "2i", 0.1582, 0.6661, 0.8753], ["N", "2i", 0.3645, 0.5234, 0.9194], ["Cl", "2i", 0.3993, 0.7279, 0.4713]], "relaxed_in": "r²SCAN+rVV10", "starting_structure": "a measured one from the Crystallography Open Database"}, "values": {"refractive_index_at_long_wavelengths": 1.85, "electronic_permittivity": 3.43, "refractive_index_at_589_nm": 1.94, "refractive_index_at_589_nm_by_polarisation": {"at 50° from b": 1.7, "at 19° from c": 1.96, "at 23° from a": 2.13}, "birefringence_at_long_wavelengths": 0.366, "birefringence_at_589_nm": 0.426, "abbe_number": 12, "onset_of_direct_absorption_at_1_per_μm_eV": 3.34, "onset_above_band_gap_eV": 0.12, "onset_of_direct_absorption_at_10_per_μm_eV": 3.52, "direct_absorption_at_589_nm_per_μm": 0, "efficiency_of_an_ideal_solar_cell_0.5_μm_thick_by_direct_absorption_percent": 2.0}, "ground_state": {"method": "r²SCAN+rVV10", "program": "dft", "energy_above_hull_meV_per_atom": 274, "magnetic_order": "none"}, "notes_on_the_results": {"notes": ["Every transition is moved up by 0.69 eV, which makes the least direct gap 3.34 eV, as in HSE06. The band gap in HSE06 is 3.23 eV, and without phonons nothing is absorbed between the two.", "The transition across r²SCAN+rVV10's least direct gap, at the zone-boundary point k = (0, 0.5, 0), is forbidden or nearly so: its Kane energy 2|p|²/m is under 0.01 eV. The first transition at that point whose mean Kane energy is 1 eV or more lies 1.21 eV higher.", "Some polarisation reaches 1 per μm at 3.34 eV, and at 3.87 eV all of them do, a spread of 0.53 eV. The first polarisation lies at 35° from b and the last at 25° from c, 69° apart.", "Up to 10 eV, the mean ε₂, smoothed by 0.1 eV, has peaks of 2.1 at 3.6 eV, 4.3 at 4.7 eV, 4.5 at 5.2 eV and 1.1 at 7.7 eV.", "The remaining notes are on the crystal's structure and ground state.", "Its volume ends 5% smaller than in the measured structure from which it began. The calculation leaves out thermal and zero-point expansion."]}, "run_times": {"this_property": ["HSE06 single point with band energies (68 atoms, 18 k-points, bands at 6 k-points): 34 s on 32 vCPUs (Intel Xeon).", "r²SCAN+rVV10 single point with independent-particle optics (68 atoms, 24 k-points, 272 bands, k·p interpolation between the k-points): 46 s on 16 vCPUs (AMD EPYC).", "r²SCAN+rVV10 single point with independent-particle optics (68 atoms, 24 k-points, 1 k-point for the optics, 96 empty bands): 34 s on 16 vCPUs (AMD EPYC).", "Together these used 39 vCPU-minutes."]}}